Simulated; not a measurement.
{"formula": "La2RhRuO8", "space_group": "P-1", "property": "electric field gradients and quadrupole couplings", "method": {"name": "r²SCAN", "program": "dft", "known_error": "In our tests on 74 crystals, none a known magnet or with a U, 83 quadrupole couplings lay typically 10% from the measured ones, but small ones can be far off, and in four salts with nearly degenerate d orbitals Fe's Mössbauer splittings were mostly 1.6 to 3 times too large."}, "notes": ["The gradients are for atoms at rest. Vzz is the tensor's principal value of largest size. A coupling is the size of eQVzz/h, for the isotope's tabulated quadrupole moment Q (Stone, IAEA, INDC(NDS)-0833, 2021). A site's number counts its element's sites in the structure's order.", "The remaining notes are on the crystal's structure and ground state.", "The ground state leaves out spin–orbit coupling, which is strong on Rh and Ru, and can change or remove the moments, and with them the order and any gap.", "r²SCAN can choose the wrong magnetic order, or give one to a crystal that really has none."], "caution": "Some of these results are doubtful; see the notes after them.", "values": {"sites": {"La": {"Vzz_1e21_V_per_m2": 9.44, "asymmetry": 0.6, "isotope": "139La", "quadrupole_coupling_size_MHz": 47.0, "highest_NQR_line_MHz": 9.71}, "Rh": {"Vzz_1e21_V_per_m2": 4.64, "asymmetry": 0.78}, "Ru": {"Vzz_1e21_V_per_m2": 13.8, "asymmetry": 0.79, "isotope": "101Ru", "quadrupole_coupling_size_MHz": 153, "highest_NQR_line_MHz": 42.0}, "O1": {"Vzz_1e21_V_per_m2": 5.74, "asymmetry": 0.79, "isotope": "17O", "quadrupole_coupling_size_MHz": 3.55, "highest_NQR_line_MHz": 0.973}, "O2": {"Vzz_1e21_V_per_m2": -8.74, "asymmetry": 0.91, "isotope": "17O", "quadrupole_coupling_size_MHz": 5.41, "highest_NQR_line_MHz": 1.45}, "O3": {"Vzz_1e21_V_per_m2": 5.05, "asymmetry": 0.37, "isotope": "17O", "quadrupole_coupling_size_MHz": 3.13, "highest_NQR_line_MHz": 0.914}, "O4": {"Vzz_1e21_V_per_m2": -8.09, "asymmetry": 0.8, "isotope": "17O", "quadrupole_coupling_size_MHz": 5.01, "highest_NQR_line_MHz": 1.37}}}, "structure": {"cell": {"a": 5.176, "b": 6.057, "c": 6.039, "alpha": 76.41, "beta": 75.07, "gamma": 69.93}, "sites": [["La", "2i", 0.3846, 0.3479, 0.8037], ["Rh", "1a", 0, 0, 0], ["Ru", "1b", 0, 0, 0.5], ["O", "2i", 0.2081, 0.6704, 0.0316], ["O", "2i", 0.2156, 0.0689, 0.6814], ["O", "2i", 0.2401, 0.6774, 0.5225], ["O", "2i", 0.232, 0.0601, 0.1857]], "relaxed_in": "r²SCAN", "starting_structure": "a calculated one from the Alexandria database"}, "ground_state": {"method": "r²SCAN", "program": "dft", "energy_above_hull_meV_per_atom": 91, "magnetic_order": "antiferromagnetic"}, "notes_on_the_results": {"notes": ["The gradients are those of the magnetic state, whose order, uneven filling of the orbitals or slight distortion can give a site a gradient or an asymmetry that the structure's symmetry forbids. Where it makes a site's atoms differ, the largest is given. Vzz runs from −8.18 to +9.44 at La, from −8.74 to −8.41 at O2 and from −8.09 to −6.83 at O4. An NQR line leaves out the hyperfine field of that order, which would split it.", "Where the asymmetry is near 1, Vzz's sign and axis say little.", "The remaining notes are on the crystal's structure and ground state.", "In its magnetic order, a distortion shifts atoms by up to 0.02 Å, which is averaged out in the structure that is given.", "Without a U, the gap in r²SCAN of a compound with moments on an open d shell can be several times too narrow."]}, "run_times": {"this_property": ["r²SCAN single point with electric field gradients (48 atoms, 160 k-points, spin-polarised): 5.1 min on 16 vCPUs (AMD EPYC)."]}}